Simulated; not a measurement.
{"formula": "Fe3Pd3Pt2", "space_group": "Pmmm", "property": "Bader charges", "method": {"name": "r²SCAN, with Bader's analysis of the density", "program": "our DFT code", "known_error": "In our tests on over 100 crystals, our DFT code's and VASP's mean charges of an element differed by 0.01 e in the median, and by about 0.3 e at most, in perchlorates, where our DFT code's match a calculation with all the electrons."}, "notes": ["Sites are numbered by element in the order of the structure's list, and are given only where an element's atoms differ by 0.05 e or more.", "A Bader charge is not an oxidation state: in a salt it's usually smaller, and in an alloy it also counts how the atoms share the space.", "Our own script averages the atoms' charges, and gives any maximum of the density on a bond between two like atoms of a non-metal or metalloid to those atoms.", "Electrons between the atoms, as in an electride, count as an atom's unless the density has a maximum there.", "The values leave out spin–orbit coupling.", "The remaining notes are on the crystal's structure and ground state.", "r²SCAN puts the magnetic metals Cr, Fe and Co too low in energy beside many of their compounds, so one that has been made can seem unstable, most of all where that element is among its competing phases.", "r²SCAN can give a metal moments that are too large, or that the real one lacks, and can choose the wrong order."], "values": {"mean_charges_e": {"Fe": 0.78, "Pd": -0.28, "Pt": -0.75}, "charges_of_unlike_sites_e": {"Fe1": 0.73, "Fe2": 0.89, "Fe3": 0.73, "Pd1": -0.21, "Pd2": -0.32}, "mean_basin_volumes_Å3": {"Fe": 10.4, "Pd": 15.3, "Pt": 18.1}}, "structure": {"cell": {"a": 3.846, "b": 3.889, "c": 7.572}, "sites": [["Fe", "1a", 0, 0, 0], ["Fe", "1c", 0, 0, 0.5], ["Fe", "1f", 0.5, 0.5, 0], ["Pd", "1h", 0.5, 0.5, 0.5], ["Pd", "2r", 0, 0.5, 0.2423], ["Pt", "2s", 0.5, 0, 0.2412]], "relaxed_in": "r²SCAN", "starting_structure": "a calculated one from the Alexandria database"}, "ground_state": {"method": "r²SCAN", "program": "our DFT code", "energy_above_hull_meV_per_atom": 16, "magnetic_order": "ferromagnetic"}, "run_times": {"this_property": ["Our DFT code, r²SCAN single point with Bader charges (8 atoms, 800 k-points, spin-polarised): 39 s on 16 vCPUs (AMD EPYC)."]}}